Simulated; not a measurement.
{"title": "On bare NiO(100), one Ni atom takes 2 acnac", "sort": "removal by an acid", "process": "A model of a step in thermal atomic layer etching. Materials and reagents are varied systematically, so this pair needn't be a known or workable etch.", "surface": "bare NiO(100). The reacting atom is one of the top Ni atoms, chosen for its low coordination. It starts with 5 O as neighbours.", "notation": "Each energy is that of its equation's right side less the left, so it's negative where energy is released. What isn't in square brackets is a gas. acnac is 4-iminopent-2-en-2-olate.", "series": [{"series": "On oxides, a metal atom takes 2 acnac", "what_changes": "the surface", "here": "bare NiO(100)"}, {"series": "On the (100) face of a rock-salt oxide, a metal atom takes 2 acnac", "what_changes": "the compound", "here": "NiO"}, {"series": "On bare NiO(100), one Ni atom takes 2 of an anionic ligand", "what_changes": "the ligand", "here": "acnac"}, {"series": "On bare NiO(100), one Ni atom takes one acnac after another", "what_changes": "their number", "here": 2}, {"series": "On oxides, a metal atom takes as many acnac as its valence", "what_changes": "the surface", "here": "bare NiO(100)"}], "method": {"slab": "The slab was cut from the crystal, at r²SCAN+rVV10's lattice, as a stoichiometric and nonpolar one whose ending the learned potential PET-MAD chose. Both its sides were relaxed in r²SCAN+rVV10 before its lowest atoms were held. Its ions start in high spin, in an antiferromagnetic order. The searches for lower electronic states keep that order, and no Hubbard U is used. For this record DFT relaxed all but the 64 held atoms of the slab's 160 (Ni₈₀O₈₀), in a periodic cell of 11.75 by 12.08 Å at 76° (1.38 nm²) that is 27.5 Å high.", "dft": "Plane-wave PAW DFT in our DFT code, with a cutoff of 570 eV (around which the plane waves fade out), the Γ point alone, Gaussian smearing of 0.02 eV and a dipole correction. Each gas is one molecule in a box, at the same cutoff. Structures were converged on r²SCAN+rVV10's own forces, to 0.03 eV/Å unless a doubt says otherwise, by our optimiser, in which a learned potential only chooses the next point. Each energy is then a single point with a search for lower electronic states, magnetic ones included. The values in HSE06-D3(BJ), rev-vdW-DF2, RPBE and ωB97M-V are such single points on r²SCAN+rVV10's structures, and not those methods' own minima or saddles. RPBE has no dispersion term, so can put a state that dispersion binds, as it does a large adsorbed molecule, far too high. The values on a finer k-mesh are single points on the same structures.", "search": "Each changed surface was searched with the potential PET-MAD-S 1.6, learned from r²SCAN without spin, with D3(BJ) added, in 480 to 720 relaxations from random starts, short hot dynamics, ligands placed anew, hops of anions and hops of protons. That potential was shown Mg in place of Ni, and Zn for the reacting atom, and in a second search Ni itself there, for low spin. The lowest forms were then annealed and ranked again by a second learned potential, for further starts. Only forms in which every ligand is whole and bonded to the reacting atom, and no other metal atom has moved by over 1.6 Å, were counted. Those counts include a deeper search, from new starts and with more moves of anions, for the surface with 1 acnac on its Ni atom and 1 H on its O atoms, the surface with 2 acnac on its Ni atom and 2 H on its O atoms and the surface without its Ni atom and with 2 H in its place. The vacancy was also searched without the limit on moves, which gained 0.1 eV at most. Molecules' shapes and spins were searched with the learned potential OrbMol-v2. DFT relaxed the lowest one or few of each, and its own lowest is given. A lower form may exist.", "crystal": "The bulk crystal is NiO in the space group Fm-3m, relaxed in r²SCAN+rVV10, with a 8×8×8 mesh of k-points. It starts as an antiferromagnet, and its largest moment in μB ends at 1.7 in HSE06-D3(BJ), 1.4 in RPBE, 1.3 in rev-vdW-DF2, 1.6 in r²SCAN+rVV10 and 1.7 in ωB97M-V."}, "known_errors": ["This sort missed our check against whether acetylacetone etches oxide powders continuously, a little or not at all, which tests only an order. Over 9 cases, the energy of an atom's whole removal from one flat face in r²SCAN+rVV10 put 7 of 20 like pairs (35%) in the measured order, where the mark was 75% and chance gives 50%. So these energies alone don't tell which oxides an acid etches. No other acid was tested. Split afterwards, 4 of 6 pairs of one valence were right, but only 3 of the other 14. The likely reason is that these energies lack the entropy of the gas that is used up, and so favour a metal that takes more ligands.", "A search with twice the effort and another seed led DFT to a form of one of the changed surfaces over 0.1 eV lower in 11 of 46 repeated cases (by up to 1.33 eV). Those repeats were made without any deeper search. On halides, slabs with 1.5 to 2.1 times the atoms changed 12 cases' energies by 0.076 eV on average (2.1% of their mean size), and by at most 0.22. VASP, on the same structures and where it found the same total moments, changed 26 cases' energies by 0.035 eV on average (1.3% of their mean size), and by at most 0.18. A finer k-mesh changed 24 cases' energies by 0.007 eV on average (0.2% of their mean size), and by at most 0.08.", "With two or more ligands on the atom, one search alone can miss a far lower form. ", "Molecules and crystals passed our check of the changes between like cases, against measured or tabulated enthalpies, which include the vibrations that these energies lack. r²SCAN+rVV10's mean errors, with their shares of the enthalpies' mean size, were 0.17 eV (5%) for 19 sublimations of halides, 0.10 eV (9%) for 13 gaseous dimers and adducts, 0.31 eV (33%) for 9 gas reactions that each exchange two to four F for Cl (half of it from InF₃ alone) and 0.33 eV (35%) for 4 reactions that form gaseous acetylacetonates. In the first two groups its values mostly lie above the enthalpies. On r²SCAN+rVV10's structures the four shares were 4, 8, 50 and 52% in HSE06-D3(BJ); 11, 10, 39 and 46% in rev-vdW-DF2; 43, 42, 41 and 53% in RPBE; 4, 5, 35 and 24% in ωB97M-V.", "Energies are electronic ones, extrapolated to no smearing, with no zero-point, thermal or entropy terms and no spin–orbit coupling. They hold for this slab and coverage, and the slab's size wasn't varied for this case.", "These are differences between minima. No barrier was calculated, nor any decomposition of the ligands, and each gas is the one written molecule, though some would condense or form larger ones."], "values": [{"quantity": "energy to take up the last ligand from its acid", "definition": "[the surface with 1 acnac on its Ni atom and 1 H on its O atoms] + Hacnac → [the surface with 2 acnac on its Ni atom and 2 H on its O atoms]", "eV": {"r²SCAN+rVV10": -1.88, "HSE06-D3(BJ)": -1.59, "rev-vdW-DF2": -1.69, "RPBE": 0.05, "ωB97M-V": -1.64, "r²SCAN+rVV10 on a finer k-mesh": -1.87}, "agreement": "The 4 methods with dispersion agree on the sign, and span 0.29 eV, or 15% of r²SCAN+rVV10's value. RPBE, without dispersion, has the opposite sign to r²SCAN+rVV10."}, {"quantity": "energy for the atom to leave with its ligands", "definition": "[the surface with 2 acnac on its Ni atom and 2 H on its O atoms] → [the surface without its Ni atom and with 2 H in its place] + Ni(acnac)₂", "eV": {"r²SCAN+rVV10": 2.73, "HSE06-D3(BJ)": 2.8, "rev-vdW-DF2": 1.54, "RPBE": -1.09, "ωB97M-V": 2.83, "r²SCAN+rVV10 on a finer k-mesh": 2.72}, "agreement": "The 4 methods with dispersion agree on the sign, and span 1.29 eV, or 47% of r²SCAN+rVV10's value. RPBE, without dispersion, has the opposite sign to r²SCAN+rVV10."}, {"quantity": "energy of the whole removal from this site", "definition": "[the starting surface] + 2 Hacnac → [the surface without its Ni atom and with 2 H in its place] + Ni(acnac)₂", "eV": {"r²SCAN+rVV10": -0.36, "HSE06-D3(BJ)": 0.11, "rev-vdW-DF2": -1.08, "RPBE": -0.66, "ωB97M-V": 0.09, "r²SCAN+rVV10 on a finer k-mesh": -0.34}, "agreement": "The 4 methods with dispersion disagree on the sign, and span 1.19 eV, at least twice the size of r²SCAN+rVV10's value. RPBE, without dispersion, has the same sign as r²SCAN+rVV10."}, {"quantity": "energy of the whole removal from the bulk crystal", "definition": "[one Ni atom's share of the bulk crystal] + 2 Hacnac → Ni(acnac)₂ + H₂O", "eV": {"r²SCAN+rVV10": 0.06, "HSE06-D3(BJ)": 0.31, "rev-vdW-DF2": -0.75, "RPBE": -0.96, "ωB97M-V": 0.34}, "agreement": "The 4 methods with dispersion disagree on the sign, and span 1.09 eV. RPBE, without dispersion, has the opposite sign to r²SCAN+rVV10."}], "notes": ["With 2 acnac, the Ni atom has moved 2.9 Å from its site, and is already partly removed.", "HSE06-D3(BJ)'s values are less sure, since the program warned of the starting surface, the surface with 1 acnac on its Ni atom and 1 H on its O atoms, the surface with 2 acnac on its Ni atom and 2 H on its O atoms and the surface without its Ni atom and with 2 H in its place (dispersion reference change).", "D3's coefficients for Ni switch near these structures, by a step of about 0.07 eV for each such atom, so HSE06-D3(BJ)'s values, and any that build on them, are less sure.", "rev-vdW-DF2's values are less sure, since the program warned of the surface with 2 acnac on its Ni atom and 2 H on its O atoms (lower energy magnetic state)."], "states": {"about": "All of these are r²SCAN+rVV10's, unless a key names another method. An atom's number is its place in the cell, and a bonded neighbour is any atom within about 1.3 times the sum of the covalent radii. Atoms' moments are Hirshfeld's. A slab's gap and edges are those of the whole thin slab at its k-points, surface states and underside included, so they aren't the material's own. Where a molecule has no bound empty level, its LUMO is a state of its box. The dipole is the whole cell's, and is positive where its positive end is on top. Numbers differ from state to state. Positions are those of the reacting atom, its ligands and their bonded neighbours, or of the atoms around a vacancy, with the vacuum along +z.", "each": [{"state": "the starting surface", "formula": "Ni₈₀O₈₀", "bonded_neighbours_Å": {"Ni76": "O123 2.05, O131 2.07, O142 2.07, O139 2.08, O138 2.08"}, "bonds_that_tie_it_to_the_surface_Å": {"Ni76": [2.05, 2.07, 2.07, 2.08, 2.08]}, "bader_charges_e": {"Ni76": 1.24}, "moments_muB": {"cell": 0.0, "Ni76": -1.6, "sizes on the other Ni": "1.55 to 1.60"}, "gap_eV": {"r²SCAN+rVV10": 1.92, "HSE06-D3(BJ)": 3.71}, "band_edges_from_the_vacuum_eV": {"r²SCAN+rVV10": {"highest_filled": -4.81, "lowest_empty": -2.89}, "HSE06-D3(BJ)": {"highest_filled": -5.58, "lowest_empty": -1.87}}, "dipole_e_Å": 0.0, "positions_Å": "Ni76 4.41 7.27 14.25; O123 4.41 7.30 12.20; O131 2.94 5.81 14.26; O138 2.94 8.74 14.26; O139 5.88 8.74 14.26; O142 5.88 5.81 14.26"}, {"state": "the surface with 1 acnac on its Ni atom and 1 H on its O atoms", "formula": "Ni₈₀C₅H₉NO₈₁", "other_starts_relaxed_by_dft_lie_higher_by_eV": [0.01, 0.01, 0.01, 0.43, 0.52, 0.52], "bonded_neighbours_Å": {"Ni76": "N167 2.00, O138 2.06, O131 2.12, O139 2.13, O123 2.16", "H176": "O142 0.99"}, "bonds_that_tie_it_to_the_surface_Å": {"Ni76": [2.06, 2.12, 2.13, 2.16]}, "ligands'_bonds_to_metal_atoms_Å": ["acnac: O161–Ni54 1.98, N167–Ni76 2.00"], "rise_from_its_starting_place_Å": 0.17, "bader_charges_e": {"Ni76": 1.26, "O161": -1.25, "N167": -1.24, "sum over the ligands": -0.68}, "moments_muB": {"cell": 0.0, "Ni76": -1.58, "sizes on the other Ni": "1.55 to 1.60"}, "gap_eV": {"r²SCAN+rVV10": 1.89, "HSE06-D3(BJ)": 3.57}, "dipole_e_Å": 0.14}, {"state": "the surface with 2 acnac on its Ni atom and 2 H on its O atoms", "formula": "Ni₈₀C₁₀H₁₈N₂O₈₂", "other_starts_relaxed_by_dft_lie_higher_by_eV": [0.0, 0.06, 0.07, 0.14, 0.45, 0.47, 0.64], "bonded_neighbours_Å": {"Ni76": "N184 1.98, N169 2.00, O178 1.99, O139 1.99, O163 2.04", "H161": "O142 0.97", "H162": "O138 0.97"}, "bonds_that_tie_it_to_the_surface_Å": {"Ni76": [1.99]}, "ligands'_bonds_to_metal_atoms_Å": ["acnac: O163–Ni72 2.18, O163–Ni76 2.04, N169–Ni76 2.00, N169–Ni78 2.20", "acnac: O178–Ni76 1.99, N184–Ni71 2.18, N184–Ni76 1.98"], "rise_from_its_starting_place_Å": 2.06, "bader_charges_e": {"Ni76": 1.25, "O163": -1.24, "N169": -1.26, "O178": -1.23, "N184": -1.27, "sum over the ligands": -1.3}, "moments_muB": {"cell": 0.0, "Ni76": -1.62, "sizes on the other Ni": "1.54 to 1.60"}, "gap_eV": {"r²SCAN+rVV10": 1.56, "HSE06-D3(BJ)": 2.91}, "band_edges_from_the_vacuum_eV": {"r²SCAN+rVV10": {"highest_filled": -3.85, "lowest_empty": -2.29}, "HSE06-D3(BJ)": {"highest_filled": -4.62, "lowest_empty": -1.71}}, "dipole_e_Å": 0.7, "positions_Å": "Ni71 4.46 10.26 14.33; Ni72 7.43 10.28 14.32; Ni76 5.89 8.76 16.31; Ni78 7.42 7.35 14.33; O138 2.91 8.73 14.23; O139 6.02 8.87 14.33; O142 5.85 5.77 14.31; H161 5.27 6.35 14.82; H162 3.53 8.13 14.68; O163 7.44 10.07 16.49; C164 8.59 9.82 17.02; C165 9.42 11.02 17.35; C166 9.07 8.54 17.33; C167 8.38 7.34 17.13; C168 9.02 6.06 17.59; N169 7.20 7.26 16.51; H170 9.44 11.68 16.48; H171 8.93 11.58 18.16; H172 10.43 10.76 17.66; H173 10.04 8.49 17.80; H174 8.32 5.48 18.20; H175 9.26 5.46 16.70; H176 9.93 6.23 18.16; H177 6.82 6.32 16.58; O178 4.40 7.47 16.54; C179 3.26 7.72 17.08; C180 2.44 6.51 17.43; C181 2.77 9.00 17.35; C182 3.45 10.20 17.13; C183 2.84 11.49 17.60; N184 4.63 10.27 16.50; H185 2.95 5.94 18.20; H186 2.37 5.88 16.54; H187 1.44 6.77 17.78; H188 1.80 9.06 17.83; H189 3.54 12.02 18.25; H190 2.65 12.12 16.73; H191 1.91 11.33 18.14; H192 5.04 11.20 16.54"}, {"state": "Hacnac", "formula": "C₅H₉NO", "bonded_neighbours_Å": {"H1": "N8 1.02"}, "bader_charges_e": {"H1": 0.51, "O2": -1.21, "N8": -1.28}}, {"state": "the surface without its Ni atom and with 2 H in its place", "formula": "Ni₇₉H₂O₈₀", "other_starts_relaxed_by_dft_lie_higher_by_eV": [0.19], "bonded_neighbours_Å": {"H160": "O138 0.97", "H161": "O130 0.97", "O130": "H161 0.97, Ni52 2.09, Ni53 2.14, Ni66 2.16, Ni54 2.16", "O138": "H160 0.97, Ni73 2.09, Ni72 2.13, Ni71 2.15, Ni77 2.18", "O122": "Ni45 1.98, Ni52 2.02, Ni73 2.02, Ni70 2.05, Ni76 2.05", "O141": "Ni59 1.97, Ni77 2.04, Ni70 2.04, Ni54 2.04", "O137": "Ni78 1.96, Ni71 2.04, Ni76 2.04, Ni66 2.04"}, "moments_muB": {"cell": 2.0, "sizes on the other Ni": "1.54 to 1.61"}, "gap_eV": {"r²SCAN+rVV10": 1.74, "HSE06-D3(BJ)": 3.6}, "dipole_e_Å": 0.1, "positions_Å": "O122 4.41 7.29 12.10; O130 2.94 5.82 14.30; O137 2.82 8.86 14.29; O138 5.87 8.75 14.29; O141 5.99 5.70 14.28; H160 5.27 8.11 14.70; H161 3.56 6.43 14.72"}, {"state": "Ni(acnac)₂", "formula": "NiC₁₀H₁₆N₂O₂", "other_starts_relaxed_by_dft_lie_higher_by_eV": [0.63, 0.69], "bonded_neighbours_Å": {"Ni1": "N23 1.83, N8 1.83, O2 1.83, O17 1.83"}, "bader_charges_e": {"Ni1": 1.05, "O2": -1.17, "N8": -1.23, "O17": -1.17, "N23": -1.23}, "homo_lumo_gap_eV": {"r²SCAN+rVV10": 2.38, "HSE06-D3(BJ)": 4.03}, "positions_Å": "Ni1 9.50 10.50 9.01; O2 8.15 11.72 9.27; C3 8.26 12.89 9.78; C4 6.97 13.65 9.87; C5 9.44 13.47 10.22; C6 10.68 12.81 10.17; C7 11.90 13.53 10.68; N8 10.79 11.60 9.69; H9 6.26 13.08 10.47; H10 7.10 14.64 10.30; H11 6.53 13.74 8.87; H12 9.41 14.47 10.63; H13 11.77 13.78 11.73; H14 12.80 12.92 10.57; H15 12.04 14.46 10.13; H16 11.73 11.20 9.69; O17 10.85 9.29 8.75; C18 10.73 8.11 8.24; C19 12.03 7.35 8.16; C20 9.55 7.53 7.80; C21 8.31 8.20 7.85; C22 7.10 7.48 7.33; N23 8.20 9.41 8.33; H24 11.90 6.37 7.73; H25 12.74 7.92 7.56; H26 12.45 7.25 9.16; H27 9.59 6.53 7.39; H28 6.95 6.55 7.88; H29 6.20 8.09 7.43; H30 7.23 7.22 6.28; H31 7.27 9.80 8.33"}, {"state": "H₂O", "formula": "H₂O", "bonded_neighbours_Å": {"H1": "O2 0.96"}, "bader_charges_e": {"H1": 0.57, "O2": -1.14}}]}, "run_times": ["r²SCAN+rVV10 relaxation in our DFT code, with the learned potential PET-MAD choosing the steps, 20 runs (160 to 192 atoms): 328 to 4,739 s each on 16 vCPUs (AMD EPYC, Intel Xeon).", "r²SCAN+rVV10 single point in our DFT code, with a search for lower electronic states, 20 runs (160 to 192 atoms): 174 to 2,212 s each on 16 vCPUs (AMD EPYC, Intel Xeon, Intel Xeon 6975P-C).", "search for low forms with the learned potential PET-MAD and D3(BJ), 10 runs (161 to 192 atoms): 1,776 to 6,038 s each on 16 vCPUs (AMD EPYC, Intel Xeon).", "search for low forms with the learned potential PET-MAD and D3(BJ) (160 atoms): 2,071 s on 32 vCPUs (AMD EPYC).", "rev-vdW-DF2 single point in our DFT code, with a search for lower electronic states, 5 runs (160 to 192 atoms): 80 to 276 s each on 16 vCPUs (AMD EPYC, Intel Xeon).", "RPBE single point in our DFT code, with a search for lower electronic states, 5 runs (160 to 192 atoms): 66 to 738 s each on 16 vCPUs (AMD EPYC, Intel Xeon).", "HSE06-D3(BJ) single point in our DFT code, with a search for lower electronic states, 2 runs (160 to 161 atoms): 31 to 34 s each on one H200.", "ωB97M-V single point in our DFT code, with a search for lower electronic states, 2 runs (160 to 161 atoms): 80 to 82 s each on one H200.", "r²SCAN+rVV10 single point in our DFT code, with a search for lower electronic states, 5 runs (160 to 192 atoms): 396 to 2,510 s each on 32 vCPUs (AMD EPYC, AMD EPYC 9755, Intel Xeon).", "anneals by molecular dynamics, and relaxations with a learned potential, and not DFT, 4 runs (161 to 192 atoms): 81 to 135 s each on one shared H100.", "HSE06-D3(BJ) single point in our DFT code, with a search for lower electronic states, 3 runs (161 to 192 atoms): 33 to 38 s each on one H100.", "ωB97M-V single point in our DFT code, with a search for lower electronic states, 3 runs (161 to 192 atoms): 92 to 127 s each on one H100.", "search for a molecule's low forms with the learned potential OrbMol-v2, 3 runs (3 to 31 atoms): 8 to 380 s each on 8 vCPUs (AMD EPYC, Intel Xeon).", "r²SCAN+rVV10 relaxation of a molecule in our DFT code, with the learned potential OrbMol-v2 choosing the steps, 5 runs (3 to 31 atoms): 14 to 768 s each on 16 vCPUs (AMD EPYC, Intel Xeon).", "r²SCAN+rVV10 single point of a molecule in our DFT code, with a search for lower electronic states, 4 runs (3 to 16 atoms): 28 to 94 s each on 8 vCPUs (AMD EPYC).", "rev-vdW-DF2 single point of a molecule in our DFT code, with a search for lower electronic states, 2 runs (3 to 16 atoms): 18 to 33 s each on 8 vCPUs (AMD EPYC).", "RPBE single point of a molecule in our DFT code, with a search for lower electronic states, 2 runs (3 to 16 atoms): 11 to 18 s each on 8 vCPUs (AMD EPYC).", "HSE06-D3(BJ) single point of a molecule in our DFT code, with a search for lower electronic states (16 atoms): 19 s on one H200.", "ωB97M-V single point of a molecule in our DFT code, with a search for lower electronic states (16 atoms): 20 s on one H200.", "r²SCAN+rVV10 single point of a molecule in our DFT code, with a search for lower electronic states, 4 runs (31 atoms): 199 to 387 s each on 16 vCPUs (Intel Xeon).", "rev-vdW-DF2 single point of a molecule in our DFT code, with a search for lower electronic states (31 atoms): 55 s on 16 vCPUs (Intel Xeon).", "RPBE single point of a molecule in our DFT code, with a search for lower electronic states (31 atoms): 63 s on 16 vCPUs (Intel Xeon 6975P-C).", "HSE06-D3(BJ) single point of a molecule in our DFT code, with a search for lower electronic states (31 atoms): 18 s on one H100.", "ωB97M-V single point of a molecule in our DFT code, with a search for lower electronic states (31 atoms): 71 s on one H100.", "HSE06-D3(BJ) single point of a molecule in our DFT code, with a search for lower electronic states (3 atoms): 20 s on 8 vCPUs (AMD EPYC).", "ωB97M-V single point of a molecule in our DFT code, with a search for lower electronic states (3 atoms): 66 s on 8 vCPUs (AMD EPYC).", "r²SCAN+rVV10 single point of the bulk crystal in our DFT code, with a search for lower electronic states (4 atoms): 8 s on 16 vCPUs (AMD EPYC).", "rev-vdW-DF2 single point of the bulk crystal in our DFT code, with a search for lower electronic states (4 atoms): 5 s on 16 vCPUs (AMD EPYC).", "RPBE single point of the bulk crystal in our DFT code, with a search for lower electronic states (4 atoms): 6 s on 16 vCPUs (AMD EPYC).", "HSE06-D3(BJ) single point of the bulk crystal in our DFT code, with a search for lower electronic states (4 atoms): 15 s on one H100.", "ωB97M-V single point of the bulk crystal in our DFT code, with a search for lower electronic states (4 atoms): 19 s on one H100."]}